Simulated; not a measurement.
{"formula": "V2CoRh9", "space_group": "P4/mmm", "property": "altermagnetism and spin splitting", "method": {"name": "r²SCAN", "program": "dft", "known_error": "Its classing of a given order agreed with a second analysis for all 137 antiferromagnets in our tests, so it is as sure as the calculated order and structure."}, "notes": ["In the calculated order, spins are opposed in half of the Co–Co pairs at 3.77 Å and in all at 5.33 Å. The real crystal's pattern can be another.", "The remaining notes are on the crystal's structure and ground state.", "r²SCAN puts the magnetic metals Cr, Fe and Co too low in energy beside many of their compounds, so one that has been made can seem unstable, most of all where that element is among its competing phases.", "r²SCAN can give a metal moments that are too large, or that the real one lacks, and can choose the wrong order."], "values": {"is_altermagnet": false, "largest_spin_moment_within_a_sphere_μB": 2.26}, "structure": {"cell": {"a": 3.77, "c": 11.3}, "sites": [["V", "2g", 0, 0, 0.3292], ["Co", "1a", 0, 0, 0], ["Rh", "1c", 0.5, 0.5, 0], ["Rh", "2e", 0, 0.5, 0.5], ["Rh", "2h", 0.5, 0.5, 0.3344], ["Rh", "4i", 0, 0.5, 0.1693]], "relaxed_in": "r²SCAN", "starting_structure": "a calculated one from the Alexandria database"}, "ground_state": {"method": "r²SCAN", "program": "dft", "energy_above_hull_meV_per_atom": 20, "magnetic_order": "antiferromagnetic"}, "notes_on_the_results": {"notes": ["It isn't an altermagnet, since a translation takes one spin's atoms to the other's, which makes the two spins' bands the same at every k-point. None of the orders that were searched is one."]}}